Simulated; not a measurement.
{"formula": "BaPd2Ge2", "space_group": "P4/nmm", "property": "optical response and colour of a metal", "method": {"name": "r²SCAN", "program": "dft", "known_error": "In our tests on 21 metals, its reflectance near 633 nm missed the measured one by 4 percentage points in the median, but by 19 to 28 in copper, TiN and AuAl₂, and in an earlier test by 38 in VN."}, "notes": ["The spectrum is that of independent particles, without local fields or spin–orbit coupling. The free electrons' damping isn't calculated, but taken as 0.1 eV. The transitions between bands are smeared by 0.1 eV, and their lifetimes, which would smooth peaks and dips, are left out.", "A reflectance is a flat surface's at normal incidence, and the colour is that of its mirror reflection in daylight. They and ε are means over polarisations. The film is free-standing and has that mean ε, and the sunlight is AM1.5G. The sphere is far smaller than the wavelength, and a value for a range is a mean over photon energy.", "The lowest plasmon is taken as the first energy at which ε₁ rises through zero with an ε₂ under 2, or under 5 if that zero is sharp. The strongest peak of energy loss can lie far higher. Over 8 eV ε₁ often grazes zero, so the plasmon can be many eV wide, and another zero could have counted. Its energy hasn't been tested against measurement."], "caution": "The crystal's structure or ground state is in some doubt; see the notes after the results.", "structure": {"origin_choice": 2, "cell": {"a": 4.496, "c": 10.466}, "sites": [["Ba", "2c", 0.25, 0.25, 0.2543], ["Pd", "2a", 0.75, 0.25, 0], ["Pd", "2c", 0.25, 0.25, 0.6226], ["Ge", "2b", 0.75, 0.25, 0.5], ["Ge", "2c", 0.25, 0.25, 0.8843]], "relaxed_in": "r²SCAN", "starting_structure": "a calculated one from the Alexandria database"}, "values": {"unscreened_plasma_energy_of_free_electrons_eV": 4.52, "least_unscreened_plasma_energy_over_polarisations_eV": 2.6, "polarisation_of_plasmon_and_onset": "across c", "lowest_plasmon_eV": 12.25, "interband_onset_eV": null, "reflectance_percent": {"450 nm": 38, "550 nm": 62, "633 nm": 67, "650 nm": 68}, "permittivity_at_633_nm": {"ε1": -9.9, "ε2": 10}, "interband_ε2": {"0.5 eV": 50, "0.75 eV": 53, "1 eV": 38, "1.25 eV": 20, "1.5 eV": 23, "2 eV": 9.7, "3 eV": 5.1, "5 eV": 7.6}, "plasmonic_quality_−ε1/ε2_at_633_nm": 0.95, "colour_CIELAB": {"L*": 83, "a*": -6, "b*": 21, "C*": 22}, "sunlight_absorbed_by_an_opaque_piece_percent": 36, "daylight_through_a_10_nm_film_percent": 42, "width_of_hyperbolic_range_eV": 0.0, "absorption_of_a_small_sphere_in_water_um2_per_um3": {"400 to 700 nm": 34, "700 to 1350 nm": 4.7}, "mean_interband_ε2_from_800_to_2500_nm": 36}, "ground_state": {"method": "r²SCAN", "program": "dft", "energy_above_hull_meV_per_atom": 46, "magnetic_order": "none"}, "notes_on_the_results": {"notes": ["The free electrons' plasma energy is 4.52 eV (5.2 across c and 2.6 along c). The plasmon is given for light polarised across c, where the crystal conducts best. That polarisation's ε₁ first rises through zero at 3.14 eV, but with an ε₂ of 5.8 that is too damped to count as a plasmon. The lowest zero that is sharp, or has little loss, is the plasmon at 12.25 eV.", "Up to 8 eV, the mean ε₂ of the transitions between bands has a local peak of 7.8 at 4.9 eV. For light polarised across c, the ε₂ of the transitions between bands is already over 1 at 0.3 eV, the lowest energy that is looked at, so no onset is given. A clear window, in which it stays under 1 just above the plasmon, is looked for only where the plasmon lies under 5 eV.", "At 633 nm, depending on the polarisation, it reflects 65% across c and 71% along c, a contrast of 6 points.", "Between 0.5 and 5 eV, a small sphere of it in water absorbs with its most prominent peak at 2.61 eV, where its cross-section for each volume is 60 μm² per μm³ and ε is −3.1 + 3.5i. The sphere's plasmon needs ε₁ near −3.5 and a small ε₂.", "From 7.23 eV to 8 eV, the highest that is looked at, ε₁ is negative for one polarisation and positive for another, and that is the widest of several such stretches. But to count as hyperbolic it has to be larger in size than ε₂ in both, and no such range is 0.05 eV wide. Within that stretch it comes nearest at 7.44 eV, where ε is −0.56 + 4.7i across c and 0.45 + 4.1i along c.", "The remaining notes are on the crystal's structure and ground state.", "The crystal lies 46 meV per atom above another structure of this formula, one from Alexandria in space group Cmcm."]}, "run_times": {"this_property": ["r²SCAN single point with independent-particle optics (10 atoms, 294 k-points, 147-point k-mesh for the optics, 169 bands, k·p interpolation between the k-points): 1.8 min on 4 vCPUs (Intel Xeon)."]}}